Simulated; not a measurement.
{"formula": "SrCaPtAl", "space_group": "R3m", "property": "orbital make-up of the electronic states", "method": {"name": "r²SCAN+rVV10, with Löwdin's projections of the states", "program": "our DFT code", "known_error": "In our tests on 61 crystals, our DFT code and VASP agreed within 0.05 eV on a centre and 1 point on a share nine times in ten, but another choice of orbitals often changes a share by 10 to 60% of itself, and typically moves a centre by 0.1 eV, or by 0.3 for an early metal's d and 0.7 for a metal's p."}, "notes": ["Our DFT code projects the states on free atoms' orbitals, made orthogonal by Löwdin's method, and our own script averages over energy, so counts and shares are approximate.", "A shell's centre is the mean energy of the middle 80% of its filled states, over all its element's atoms, and its marks are the means around their 10% and 90% points. Its count includes its share of the bonds, so a formally empty shell has one too.", "Energies are from the Fermi level, and states are counted down to −12 eV, or −17 for Al 3p. A shell may have gaps between its marks, so its centre is a mean and needn't be a level. Weight in a distant band can pull a mark far out, and the centre too.", "Densities of states are of both spins, and are converged to about 5%, except beside narrow peaks and in dips. Those at the Fermi level are averaged over about 0.1 eV, so beside a steep edge they take in its tail.", "The rest of the states lies in shells that aren't named, such as most elements' outer s, or in no orbital, as between the atoms. Most metals' empty p shells aren't projected on, so their neighbours' counts and shares take in part of that weight.", "The empty d shells of Sr and Ca are projected on for the shares, and not for the counts.", "The d shells of Sr and Ca are wide enough to take in part of the neighbours' states, so their weight at the Fermi level can be too high.", "These states are calculated without spin–orbit coupling, which would split Pt 5d."], "structure": {"cell": {"a": 4.301, "c": 23.384}, "sites": [["Sr", "3a", 0, 0, 0], ["Ca", "3a", 0, 0, 0.1756], ["Pt", "3a", 0, 0, 0.4266], ["Al", "3a", 0, 0, 0.7603]], "relaxed_in": "r²SCAN+rVV10", "starting_structure": "a calculated one from the Alexandria database"}, "values": {"filled_shells": {"Pt 5d": {"electrons_per_atom": 9.3, "centre_eV": -3.61, "lower_mark_eV": -4.7, "upper_mark_eV": -2.7}, "Al 3p": {"electrons_per_atom": 2.6, "centre_eV": -2.61, "lower_mark_eV": -4.9, "upper_mark_eV": -0.2}}, "states_at_the_fermi_level_per_eV_per_atom": 0.72, "mean_states_per_eV_per_atom_in_ranges_from_the_fermi_level": {"−1.5 to 0 eV": 0.5, "−0.3 to 0 eV": 0.73, "0 to 0.3 eV": 0.73, "0 to 1.5 eV": 0.83}, "shares_at_the_fermi_level_percent": {"Al 3p": 34, "Sr 4d": 22, "Ca 3d": 16, "Pt 5d": 7, "the rest": 22}, "states_at_the_fermi_level_per_eV_per_atom_of_its_element": {"Sr 4d": 0.63, "Ca 3d": 0.45, "Pt 5d": 0.2, "Al 3p": 0.97}}, "ground_state": {"method": "r²SCAN+rVV10", "program": "our DFT code", "energy_above_hull_meV_per_atom": 76, "magnetic_order": "none"}, "notes_on_the_results": {"notes": ["Within 1.5 eV of the Fermi level the density of states, per eV and atom and averaged over about 0.1 eV, is highest (1.10) at +1.45 eV. Within 1.5 eV of the Fermi level it is lowest (0.19) at the lower end of that range."]}, "run_times": {"this_property": ["Our DFT code, r²SCAN+rVV10 single point with density of states, 2 runs (4 atoms, 10×10×10 k-mesh, 18×18×18 k-mesh for the density of states): 21 to 27 s each on 16 vCPUs (AMD EPYC).", "Of these, the runs added for the analysis of the shells (methods run: r²SCAN+rVV10) used 5.6 vCPU-minutes.", "Of these, the runs added for the analysis of the Fermi level (methods run: r²SCAN+rVV10) used 7.2 vCPU-minutes.", "A calculation may also rest on runs that weren't added for it."]}}